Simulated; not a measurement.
{"formula": "Li3AgS2", "space_group": "Ibam", "property": "Bader charges", "method": {"name": "r²SCAN, with Bader's analysis of the density", "program": "our DFT code", "known_error": "In our tests on over 100 crystals, our DFT code's and VASP's mean charges of an element differed by 0.01 e in the median, and by about 0.3 e at most, in perchlorates, where our DFT code's match a calculation with all the electrons."}, "notes": ["A Bader charge is not an oxidation state: in a salt it's usually smaller, and in an alloy it also counts how the atoms share the space.", "Our own script averages the atoms' charges, and gives any maximum of the density on a bond between two like atoms of a non-metal or metalloid to those atoms.", "The remaining notes are on the crystal's structure and ground state.", "r²SCAN puts Cu's and Ag's filled d levels too high, so such a compound's gap is typically 0.6 to 1.1 eV too narrow, and can close."], "values": {"mean_charges_e": {"Li": 0.89, "Ag": 0.21, "S": -1.44}, "mean_basin_volumes_Å3": {"Li": 3.7, "Ag": 23.9, "S": 34.3}}, "structure": {"cell": {"a": 5.875, "b": 11.633, "c": 6.054}, "sites": [["Li", "4a", 0, 0, 0.25], ["Li", "8g", 0, 0.2647, 0.25], ["Ag", "4d", 0.5, 0, 0], ["S", "8j", 0.2108, 0.1401, 0]], "relaxed_in": "r²SCAN", "starting_structure": "a calculated one, made by putting other elements into a structure from the Materials Project or the Crystallography Open Database and relaxing it with the learned potential PET-OMat"}, "ground_state": {"method": "r²SCAN", "program": "our DFT code", "energy_above_hull_meV_per_atom": 8, "magnetic_order": "none"}, "run_times": {"this_property": ["Our DFT code, r²SCAN single point with Bader charges (12 atoms, 200 k-points): 10 s on 4 vCPUs (Intel Xeon)."]}}